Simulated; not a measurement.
{"material": "amorphous Sn₅₂Zn₃₅W₁₃ oxide", "nominal_atomic_percent": {"O": 64.03, "Sn": 18.71, "W": 4.68, "Zn": 12.59}, "how_its_cells_were_made": "The learned potential PET-MAD-S 1.6 cooled 6 melts of about 102 atoms (starting temperature 3100 to 3700 K) at 69 to 81 K/ps, with its pressure corrected to DFT's, to 45% of their starting temperature, and then to 300 K in a few ps. VASP, in r²SCAN+rVV10 without spin, then relaxed each glass's atoms and volume at 0 K. Springs kept the hot anions from pairing. So fast a quench leaves more disorder than a real glass has, and the composition may really crystallise or unmix.", "cell": "Number 1 of 6. One cell's values scatter about the glass's.", "atoms_in_the_cell": {"O": 66, "Sn": 19, "W": 5, "Zn": 13}, "structure": {"method": "A learned potential's quench, last relaxed in r²SCAN+rVV10 by our DFT code.", "cubic_cell_side_angstrom": 10.816, "positions_angstrom": {"O": [[0.54, 1.52, 6.49], [6.71, 3.05, 1.91], [5.24, 10.27, 8.59], [9.52, 0.59, 2.93], [1.59, 0.93, 1.65], [8.08, 6.11, 5.48], [0.67, 5.79, 3.53], [4.47, 4.83, 1.61], [8.38, 2.44, 4.13], [4.19, 7.86, 9.5], [5.13, 10.04, 0.95], [6.78, 0.52, 2.99], [8.0, 0.85, 0.61], [8.05, 9.19, 1.66], [1.44, 8.4, 5.49], [10.02, 7.62, 6.53], [4.77, 8.06, 6.72], [0.31, 4.83, 0.76], [6.61, 2.62, 7.71], [6.63, 6.36, 8.4], [9.19, 2.74, 6.31], [6.24, 5.99, 3.49], [2.04, 3.15, 7.73], [4.72, 1.47, 5.91], [5.16, 7.65, 1.89], [3.07, 3.01, 0.08], [8.02, 4.38, 10.19], [9.25, 7.14, 9.33], [5.22, 4.14, 10.0], [1.57, 0.99, 9.64], [6.53, 3.83, 5.25], [10.08, 2.56, 9.14], [10.32, 10.45, 0.01], [5.56, 1.6, 10.35], [0.18, 4.62, 5.82], [6.63, 0.08, 6.25], [7.4, 8.5, 7.15], [9.74, 10.31, 5.4], [2.3, 9.33, 10.64], [2.27, 10.31, 7.32], [3.66, 7.36, 4.06], [4.02, 4.91, 4.29], [0.42, 2.57, 3.81], [1.75, 9.11, 2.64], [2.48, 5.78, 6.16], [7.07, 8.77, 10.05], [9.89, 7.85, 3.34], [8.84, 4.79, 3.65], [1.24, 7.88, 8.21], [2.64, 6.61, 1.66], [10.73, 7.63, 0.59], [2.37, 0.35, 4.64], [2.15, 3.82, 2.63], [2.47, 5.37, 9.71], [8.09, 6.43, 1.52], [9.94, 10.16, 8.12], [7.28, 8.56, 4.06], [4.08, 1.75, 8.14], [8.28, 4.69, 7.31], [4.23, 1.85, 2.67], [2.75, 2.87, 5.13], [4.8, 9.79, 4.07], [9.29, 2.99, 1.55], [4.72, 4.55, 7.4], [0.04, 5.27, 8.32], [7.5, 0.49, 8.73]], "Sn": [[10.03, 1.43, 4.9], [8.22, 6.77, 3.55], [6.18, 9.36, 2.5], [2.58, 1.39, 6.65], [2.3, 1.88, 3.25], [8.46, 6.78, 7.49], [3.49, 3.78, 8.95], [2.83, 9.2, 4.29], [8.71, 7.92, 0.26], [6.47, 10.69, 10.41], [0.42, 9.46, 6.86], [0.02, 3.35, 7.5], [6.71, 4.38, 8.71], [0.78, 6.44, 6.82], [4.91, 2.8, 0.95], [1.91, 4.63, 4.58], [5.83, 8.22, 8.49], [2.33, 4.78, 0.81], [0.82, 7.39, 2.36]], "W": [[8.23, 4.12, 5.34], [4.56, 6.15, 2.95], [8.18, 1.68, 2.2], [5.79, 1.03, 7.62], [1.25, 10.79, 0.16]], "Zn": [[0.46, 6.65, 9.75], [7.52, 4.64, 1.19], [5.28, 0.97, 4.12], [2.86, 8.97, 8.65], [10.56, 4.14, 2.61], [4.26, 6.28, 6.61], [9.46, 0.77, 9.36], [9.87, 3.9, 10.46], [3.9, 8.35, 0.54], [6.06, 8.96, 5.57], [9.16, 9.6, 3.5], [4.64, 3.54, 5.67], [8.34, 10.21, 7.07]]}}, "density": {"method": "The volume that VASP's r²SCAN+rVV10 gave after the learned potential's quench.", "known_error": "It was 4% from the measured density (root mean square) in 45 oxide glasses and dense films.", "g_per_cm3": 6.67}, "thermal_conductivity": {"method": "Calculated by the harmonic theory of Allen and Feldman, in r²SCAN+rVV10 without spin, by our plane-wave PAW DFT code. That relaxed the cell's atoms again at its volume, to 0.003 eV/Å, and found its force constants by perturbation theory, at 500 eV and Γ. They were interpolated to 4×4×4 wavevectors, with the long-ranged forces of the Born charges. A mode's diffusivity sums its couplings to the others by the heat flux, and we gave that sum's delta function a Gaussian's standard deviation of 1 meV, which is four spacings of the lower half of the modes. The modes have Bose–Einstein statistics, and the structure is frozen at every temperature. Anharmonicity, the long free paths of sound waves, any electrons' heat and a film's interfaces are left out.", "known_error": "It usually reads low, and it failed its check on films. For about 55 bulk oxide glasses at room temperature, it gave a median 0.8 of the measured value, and 0.65 to 1.1 for eight in ten. About a quarter of those were measured as diffusivities, which we multiplied by our own heat capacities. For 19 oxide and nitride films the median was 0.8 too, but that range was 0.5 to 1.6, and it predicted the changes between one laboratory's films no better than assuming none. In–Zn and In–Ga–Zn oxides read 0.45 to 0.75, and no oxide of Hf or Zr could be checked. Other temperatures are nearly unchecked, and the cold values can be much lower still, as Si₃N₄'s was at 100 K.", "at_300_k_w_per_m_k": 0.802, "along_x_y_and_z_at_300_k_w_per_m_k": [0.791, 0.842, 0.773], "by_temperature_w_per_m_k": {"100 K": 0.433, "150 K": 0.579, "200 K": 0.681, "250 K": 0.752, "300 K": 0.802, "400 K": 0.864, "500 K": 0.899, "600 K": 0.919}}, "dielectric_response": {"method": "Perturbation theory in r²SCAN+rVV10 by our DFT code, on a shifted 2×2×2 mesh, with the ions' part from the harmonic modes at Γ. One soft mode can dominate that part in a cell.", "known_error": "These weren't themselves checked against measurements. In 356 oxide cells both constants were a median 2% above those of a method in VASP, whose static constant erred by about 25% against measured oxides. That one was 1.6 to 1.8 times too high for five of nine films with much La or Zr, and only 0.4 to 0.6 of the four highest measured constants, those of Nb₂O₅, SrTa₂O₆, LaLuO₃ and a bismuth borate.", "electronic_dielectric_constant": 4.35, "static_dielectric_constant": 15.9, "mean_born_charges_e": {"O": -2.11, "Sn": 4.22, "W": 5.78, "Zn": 2.31}}, "run_times": ["r²SCAN+rVV10 relaxation, perturbation theory with a field and Allen–Feldman sums in our DFT code (103 atoms): 706 s on 16 vCPUs (AMD EPYC)."]}